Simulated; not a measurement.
{"formula": "Ta2Rh2GaSb", "space_group": "I-42d", "property": "orbital make-up of the electronic states", "method": {"name": "r²SCAN, with Löwdin's projections of the states", "program": "our DFT code", "known_error": "In our tests on 61 crystals, our DFT code and VASP agreed within 0.05 eV on a centre and 1 point on a share nine times in ten, but another choice of orbitals often changes a share by 10 to 60% of itself, and typically moves a centre by 0.1 eV, or by 0.3 for an early metal's d and 0.7 for a metal's p."}, "notes": ["Our DFT code projects the states on free atoms' orbitals, made orthogonal by Löwdin's method, and our own script averages over energy, so counts and shares are approximate.", "A shell's centre is the mean energy of the middle 80% of its filled states, over all its element's atoms, and its marks are the means around their 10% and 90% points. Its count includes its share of the bonds, so a formally empty shell has one too.", "Energies are from the valence-band top, and states are counted down to −12 eV, or −17 for Ta 5d, Ga 4s, Ga 4p, Sb 5s and Sb 5p. A shell may have gaps between its marks, so its centre is a mean and needn't be a level. Weight in a distant band can pull a mark far out, and the centre too.", "The shares of the highest filled and the lowest empty state are means over any states that are degenerate with them. Those within 0.3 eV can differ, since a flatter band nearby can outweigh that state.", "The rest of the states lies in shells that aren't named, such as most elements' outer s, or in no orbital, as between the atoms. Most metals' empty p shells aren't projected on, so their neighbours' counts and shares take in part of that weight.", "These states are calculated without spin–orbit coupling, which would split Sb 5p and Ta 5d.", "The remaining notes are on the crystal's structure and ground state.", "In an intermetallic compound, boride, carbide or silicide of a transition metal, the gap in r²SCAN can be too wide as well as too narrow."], "values": {"filled_shells": {"Ta 5d": {"electrons_per_atom": 3.8, "centre_eV": -2.15, "lower_mark_eV": -5.4, "upper_mark_eV": -0.4}, "Rh 4d": {"electrons_per_atom": 8.2, "centre_eV": -3.19, "lower_mark_eV": -4.9, "upper_mark_eV": -1.6}, "Ga 4s": {"electrons_per_atom": 1.2, "centre_eV": -6.4, "lower_mark_eV": -7.5, "upper_mark_eV": -2.2}, "Ga 4p": {"electrons_per_atom": 2.5, "centre_eV": -2.2, "lower_mark_eV": -4.9, "upper_mark_eV": -0.3}, "Sb 5s": {"electrons_per_atom": 1.5, "centre_eV": -10.35, "lower_mark_eV": -11.0, "upper_mark_eV": -5.4}, "Sb 5p": {"electrons_per_atom": 3.5, "centre_eV": -3.81, "lower_mark_eV": -5.6, "upper_mark_eV": -0.8}}, "shares_within_0.3_eV_of_the_valence_band_top_percent": {"Ta 5d": 51, "Ga 4p": 24, "Rh 4d": 16, "Sb 5p": 4, "the rest": 5}, "shares_within_0.3_eV_of_the_conduction_band_bottom_percent": {"Ta 5d": 89, "Rh 4d": 4, "Sb 5p": 2, "Ga 4p": 1, "the rest": 4}, "shares_of_the_highest_filled_state_percent": {"Ga 4p": 54, "Rh 4d": 19, "Ta 5d": 11, "Sb 5p": 11, "the rest": 6}, "shares_of_the_lowest_empty_state_percent": {"Ta 5d": 95, "Rh 4d": 2, "the rest": 3}}, "structure": {"cell": {"a": 6.063, "c": 12.086}, "sites": [["Ta", "8c", 0, 0, 0.244], ["Rh", "8d", 0.2476, 0.25, 0.125], ["Ga", "4a", 0, 0, 0], ["Sb", "4b", 0, 0, 0.5]], "relaxed_in": "r²SCAN", "starting_structure": "a calculated one from the Open Quantum Materials Database"}, "ground_state": {"method": "r²SCAN", "program": "our DFT code", "energy_above_hull_meV_per_atom": 21, "magnetic_order": "none"}, "run_times": {"this_property": ["Our DFT code, r²SCAN single point with density of states (12 atoms, 6×6×6 k-mesh, 10×10×10 k-mesh for the density of states): 30 s on 16 vCPUs (AMD EPYC)."]}}